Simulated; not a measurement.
{"formula": "V2SbO6", "space_group": "P4_2nm", "property": "orbital make-up of the electronic states", "method": {"name": "r²SCAN+U (U = 1 eV on V), with Löwdin's projections of the states", "program": "our DFT code", "known_error": "In our tests on eleven compounds of Cr to Ni, VASP's U, which acts on other orbitals than our DFT code's, gave the d states 1 to 9 points more of the valence edge, in one made the lowest empty state another band's, and moved the d states' centre up by up to 0.4 eV and the anion's p down by up to 0.6 in the five where those were compared, while another choice of orbitals often changes a share by 10 to 60% of itself."}, "notes": ["Our DFT code projects the states on free atoms' orbitals, made orthogonal by Löwdin's method, and our own script averages over energy, so counts and shares are approximate.", "A shell's centre is the mean energy of the middle 80% of its filled states, over all its element's atoms, and its marks are the means around their 10% and 90% points. Its count includes its share of the bonds, so a formally empty shell has one too.", "What a shell has below the lowest energy that is counted, as in the 2s bands of N, O and F, is left out, so its count can be short.", "Energies are from the valence-band top, and states are counted down to −12 eV, or −17 for Sb 5s. A shell may have gaps between its marks, so its centre is a mean and needn't be a level. Weight in a distant band can pull a mark far out, and the centre too.", "The U lowers the filled states of the shell that it acts on and raises the empty ones, so these figures depend on its size.", "The shares of the highest filled and the lowest empty state are means over any states that are degenerate with them. Those within 0.3 eV can differ, since a flatter band nearby can outweigh that state.", "The rest of the states lies in shells that aren't named, such as most elements' outer s, or in no orbital, as between the atoms. Most metals' empty p shells aren't projected on, so their neighbours' counts and shares take in part of that weight.", "These states are calculated without spin–orbit coupling, which would split Sb 5p.", "The remaining notes are on the crystal's structure and ground state.", "In our tests on oxides, the gap in r²SCAN with a U missed measured ones by 0.5 eV on average, and was about as often too wide as too narrow.", "r²SCAN+U can choose the wrong magnetic order, or give one to a crystal that really has none.", "With a U, an order of the d orbitals can distort a crystal far more than it really does."], "caution": "The crystal's structure or ground state is in some doubt; see the notes after the results.", "structure": {"cell": {"a": 4.559, "c": 9.171}, "sites": [["V", "2a", 0, 0, 0], ["V", "2a", 0, 0, 0.3318], ["Sb", "2a", 0, 0, 0.6657], ["O", "4c", 0.1946, 0.1946, 0.1622], ["O", "4c", 0.1945, 0.1945, 0.8346], ["O", "4c", 0.2034, 0.2034, 0.5006]], "relaxed_in": "r²SCAN+U (U = 1 eV on V)", "starting_structure": "a guess, made by putting other elements into another crystal's structure, and relaxing or resizing it with learned potentials"}, "values": {"filled_shells": {"V 3d": {"electrons_per_atom": 3.0, "centre_eV": -3.33, "lower_mark_eV": -6.7, "upper_mark_eV": -0.5}, "Sb 5s": {"electrons_per_atom": 0.7, "centre_eV": -9.84, "lower_mark_eV": -10.2, "upper_mark_eV": -5.8}, "Sb 5p": {"electrons_per_atom": 1.0, "centre_eV": -6.73, "lower_mark_eV": -7.7, "upper_mark_eV": -4.3}, "O 2p": {"electrons_per_atom": 5.0, "centre_eV": -4.52, "lower_mark_eV": -7.3, "upper_mark_eV": -2.6}}, "shares_within_0.3_eV_of_the_valence_band_top_percent": {"V 3d": 76, "O 2p": 22, "the rest": 1}, "shares_within_0.3_eV_of_the_conduction_band_bottom_percent": {"V 3d": 81, "O 2p": 15, "Sb 5s": 1, "Sb 5p": 1, "the rest": 2}, "shares_of_the_highest_filled_state_percent": {"V 3d": 73, "O 2p": 26, "the rest": 1}, "shares_of_the_lowest_empty_state_percent": {"V 3d": 82, "O 2p": 13, "Sb 5s": 2, "the rest": 2}}, "ground_state": {"method": "r²SCAN+U", "program": "our DFT code", "energy_above_hull_meV_per_atom": 0, "magnetic_order": "antiferromagnetic", "kind_of_order_is_decided_in_this_method": false}, "notes_on_the_results": {"notes": ["The remaining notes are on the crystal's structure and ground state.", "The crystal's structure is within 0.1 Å of space group P4_2/mnm.", "The crystal's relaxation began in space group P4_2/mnm with 18 atoms in the primitive cell, and didn't keep that symmetry.", "The magnetic order is undecided, since the lowest states are too close to rank with confidence.", "The gap depends on the order: in r²SCAN+U and on the same k-points, another state, with a net moment of 3.0 μB per formula unit, has a gap that is 0.10 eV narrower.", "The electrons with a U may settle in several states, and this is the lowest that a search found in this cell."]}, "run_times": {"this_property": ["Our DFT code, r²SCAN+U single point with density of states (18 atoms, 196 k-points, 864-point k-mesh for the density of states, spin-polarised): 99 s on 16 vCPUs (AMD EPYC)."]}}